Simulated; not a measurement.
{"formula": "Cu4Ti7S16", "space_group": "R3m", "property": "band gap", "method": {"name": "HSE06, without phonons or spin–orbit coupling, but for the values that name the coupling", "program": "dft", "known_error": "In our tests on nine compounds of Cu with an early transition metal, HSE06 was usually too wide, by 0.3 eV on average, and in two such oxides of Ag it was within 0.25."}, "notes": ["The change that spin–orbit coupling makes to the gap is from HSE06 made self-consistent with it.", "Coordinates of k are in the reciprocal axes of the conventional cell.", "The remaining notes are on the crystal's structure and ground state.", "r²SCAN puts Cu's and Ag's filled d levels too high, so such a compound's gap is typically 0.6 to 1.1 eV too narrow, and can close."], "structure": {"cell": {"a": 7.036, "c": 34.608}, "sites": [["Cu", "3a", 0, 0, 0], ["Cu", "3a", 0, 0, 0.1221], ["Cu", "3a", 0, 0, 0.3108], ["Cu", "3a", 0, 0, 0.6218], ["Ti", "3a", 0, 0, 0.8157], ["Ti", "9b", 0.1627, 0.8373, 0.3939], ["Ti", "9b", 0.1677, 0.8323, 0.8944], ["S", "3a", 0, 0, 0.1875], ["S", "3a", 0, 0, 0.4337], ["S", "3a", 0, 0, 0.6879], ["S", "3a", 0, 0, 0.9342], ["S", "9b", 0.1574, 0.8426, 0.7689], ["S", "9b", 0.16, 0.84, 0.2667], ["S", "9b", 0.1726, 0.8274, 0.5203], ["S", "9b", 0.1727, 0.8273, 0.0215]], "relaxed_in": "r²SCAN", "starting_structure": "a guess, made by putting other elements into another crystal's structure, and relaxing or resizing it with learned potentials"}, "values": {"band_gap_eV": 0.4, "gap_type": "indirect", "valence_top_at": "zone-boundary point k = (0.5, 0, 0.5)", "conduction_bottom_at": "Γ", "least_direct_gap_eV": 0.5, "least_direct_gap_at": "Γ", "band_gap_with_spin_orbit_eV": 0.39, "least_direct_gap_with_spin_orbit_eV": 0.48}, "ground_state": {"method": "r²SCAN", "program": "dft", "energy_above_hull_meV_per_atom": 0, "band_gap_eV": 0.0, "magnetic_order": "none"}, "run_times": {"this_property": ["HSE06 single point with band energies, 6 runs (27 atoms): from 74 s (16 k-points, bands at 3 k-points) to 3.9 min (25 k-points, bands at 9 k-points) on 16 vCPUs (AMD EPYC), summing to 15 min.", "HSE06 single point, 3 runs (27 atoms): from 77 s (16 k-points) to 3.7 min (32 k-points) on 16 vCPUs (AMD EPYC), summing to 7.0 min.", "r²SCAN+SOC single point with band energies (27 atoms, 64 k-points, with a search for the band edges over many further k-points): 3.0 min on 16 vCPUs (AMD EPYC).", "HSE06+SOC single point with band energies, 2 runs (27 atoms, 25 k-points): 20 min (bands at 2 k-points) and 23 min (bands at 3 k-points) on 8 vCPUs (AMD EPYC).", "Together these used 12 vCPU-hours."]}}